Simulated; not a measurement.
{"formula": "Rh3Ir", "space_group": "I4/mmm", "property": "Mössbauer parameters", "of": {"nucleus": "193Ir"}, "method": {"name": "r²SCAN", "program": "dft", "known_error": "These runs use's own PAW data, which differ from the ground state's."}, "notes": ["Spin–orbit coupling is left out, which can move the gradients at and beside Ir. In our tests it moved some heavy elements' by next to nothing, and Bi's in Bi₂Se₃ by over half."], "caution": "Some of these results are doubtful; see the notes after them.", "values": {"sites": {"Ir": {"isomer_shift_mm_per_s": 0.68, "quadrupole_splitting_mm_per_s": -0.07}}}, "structure": {"cell": {"a": 3.809, "c": 7.622}, "sites": [["Rh", "2a", 0, 0, 0], ["Rh", "4d", 0, 0.5, 0.25], ["Ir", "2b", 0, 0, 0.5]], "relaxed_in": "r²SCAN", "starting_structure": "a calculated one from the Materials Project"}, "ground_state": {"method": "r²SCAN", "program": "dft", "energy_above_hull_meV_per_atom": 3, "magnetic_order": "none"}, "notes_on_the_results": {"notes": ["The parameters are for atoms at rest. Velocities are for the γ ray of 73 keV. The splitting has the sign of eQVzz, for the ground level's tabulated quadrupole moment Q of +751 mb (Stone, IAEA, INDC(NDS)-0833, 2021).", "At Ir, a coarser mesh of k-points changes the quadrupole splitting by 0.02 mm/s.", "So its gradient, in 10²¹ V/m², isn't given as a value: Vzz = −0.46 along c and η = 0.", "By Löwdin's projections in the DFT code, Ir's d orbitals hold 7.82 electrons, and dxy + dx²−y² − (dxz + dyz)/2 − dz² is +0.01, with z along the axis of Vzz. These counts move charge from anions to cations, so they compare only between sites with like neighbours, and to about 0.03 electron. A positive imbalance makes Vzz more positive, but uneven p orbitals, which aren't counted, often outweigh it.", "The isomer shift is against Ir metal, from the density at the nucleus by a straight line that is fitted to the measured shifts of 7 sites. So few sites make the known error itself unsure, and five of them are complex ions, which we calculated in salts of our own choice."]}, "run_times": {"this_property": ["r²SCAN single point with electric field gradients (4 atoms, 18,000 k-points): 54 s on 4 vCPUs (Intel Xeon).", "r²SCAN single point with electric field gradients on a coarser k-mesh as a check (4 atoms, 7,776 k-points): 64 s on 4 vCPUs (Intel Xeon).", "r²SCAN single point (4 atoms, 3,888 k-points): 18 s on 4 vCPUs (AMD EPYC).", "Together these used 9.1 vCPU-minutes."]}}